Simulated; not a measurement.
{"formula": "Hf4GeC2As", "space_group": "P-6m2", "property": "Bader charges", "method": {"name": "r²SCAN, with Bader's analysis of the density", "program": "our DFT code", "known_error": "In our tests on over 100 crystals, our DFT code's and VASP's mean charges of an element differed by 0.01 e in the median, and by about 0.3 e at most, in perchlorates, where our DFT code's match a calculation with all the electrons."}, "notes": ["Sites are numbered by element in the order of the structure's list, and are given only where an element's atoms differ by 0.05 e or more.", "A Bader charge is not an oxidation state: in a salt it's usually smaller, and in an alloy it also counts how the atoms share the space.", "Our own script averages the atoms' charges, and gives any maximum of the density on a bond between two like atoms of a non-metal or metalloid to those atoms.", "Electrons between the atoms, as in an electride, count as an atom's unless the density has a maximum there.", "The values leave out spin–orbit coupling."], "structure": {"cell": {"a": 3.37, "c": 12.878}, "sites": [["Hf", "2g", 0, 0, 0.3538], ["Hf", "2h", "1/3", "2/3", 0.1618], ["Ge", "1a", 0, 0, 0], ["C", "2i", "2/3", "1/3", 0.2572], ["As", "1d", "1/3", "2/3", 0.5]], "relaxed_in": "r²SCAN", "starting_structure": "a calculated one from the Open Quantum Materials Database"}, "values": {"mean_charges_e": {"Hf": 1.78, "Ge": -1.2, "C": -2.23, "As": -1.45}, "charges_of_unlike_sites_e": {"Hf1": 1.83, "Hf2": 1.73}, "mean_basin_volumes_Å3": {"Hf": 12.8, "Ge": 24.0, "C": 14.5, "As": 22.3}}, "ground_state": {"method": "r²SCAN", "program": "our DFT code", "energy_above_hull_meV_per_atom": 38, "magnetic_order": "none"}, "run_times": {"this_property": ["Our DFT code, r²SCAN single point with Bader charges (8 atoms, 900 k-points): 42 s on 4 vCPUs (AMD EPYC)."]}}